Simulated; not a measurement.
{"formula": "CsCuZrS3", "space_group": "Cmcm", "property": "each d shell's own U and V, and the gap and moments with them", "method": {"name": "linear response for U and V in r²SCAN, starting from the crystal as relaxed in r²SCAN", "program": "dft", "settings": {"element": "Zr"}, "run_in": "r²SCAN+U+V", "as_run": ["The DFT code calculated U and V by linear response in r²SCAN, without spin and with no atom moved, and repeated that until they were self-consistent."], "by_quantity": ["band gap: r²SCAN with its own U and V"], "in_general": "U, the repulsion within a d shell, and V, that with the ligands' p shells, come from their occupations' response to shifted levels, self-consistently in r²SCAN, on the ground state's structure and magnetic order. A U belongs to its functional and orbitals, here the 2+ ions'. Gaps missed measured ones by 0.4 eV on average in chlorides, bromides and chalcogenides, and 1 in oxides. MnF₂'s is over 3 eV too narrow. The DFT code calculates the states, their responses and each U and V. Our own scripts take means, gaps and orbitals' shares from its outputs, and the middle of any V that it gives only as a range.", "caveats": ["U and V are calculated, but the orbitals on which they act were chosen here partly for giving gaps nearer to some measured ones, perhaps including this crystal's."]}, "notes": ["The DFT code calculated U and V by linear response in r²SCAN, without spin and with no atom moved, and repeated that until they were self-consistent.", "The d shell is full on Cu, which gets no U, since a full shell barely responds."], "structure": {"cell": {"a": 3.786, "b": 15.514, "c": 9.86}, "sites": [["Cs", "4c", 0, 0.258, 0.25], ["Cu", "4c", 0, 0.5338, 0.25], ["Zr", "4a", 0, 0, 0], ["S", "4c", 0, 0.9459, 0.25], ["S", "8f", 0, 0.3901, 0.5521]], "relaxed_in": "r²SCAN", "starting_structure": "a calculated one from the Alexandria database"}, "values": {"mean_U_by_linear_response_in_r²SCAN_in_eV": 3.06, "mean_V_to_the_ligands_by_linear_response_in_r²SCAN_in_eV": 0.41, "band_gap_by_r²SCAN+U+V_in_eV": 1.44, "band_gap_by_r²SCAN+U_with_its_own_U_and_no_V_in_eV": 1.36, "largest_moment_of_an_atom_by_r²SCAN+U+V_in_μB": 0}, "notes_on_the_results": {"notes": ["U: Zr 3.06 eV. V: Zr–S 0.40 to 0.44 eV at 2.60 Å.", "Raising the d levels of one Zr atom drives electrons out of its shell at 0.478 per eV with the potential held, and at 0.202 once the other electrons have responded. U is roughly the difference of those two rates' reciprocals.", "Occupations of the natural d orbitals, out of 1: Zr, 2.18 electrons, 0.33, 0.31, 0.19, 0.15, 0.12 of each spin.", "Band gap: U and V give 1.44 eV, the same U alone gives 1.36 eV, and plain r²SCAN gives 0.86 eV.", "Within 0.3 eV of the k-mesh's band edges, the valence band is 57% S p and 42% Cu d, and the conduction band 80% Zr d, 5% S p and 4% Cu d. Here d is counted on the 2+ ions' orbitals."]}, "run_times": {"this_calculation": ["r²SCAN+U+V self-consistent Hubbard parameters by DFPT with ground states and bands (12 atoms, 10 k-points, 10-point q-mesh): 2.5 min on 16 vCPUs (AMD EPYC)."]}}